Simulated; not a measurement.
{"formula": "YB6", "space_group": "Pm-3m", "property": "relaxed structure and ground state", "method": {"name": "r²SCAN+D3", "program": "dft", "in_general": "The crystal is relaxed with density functional theory in a plane-wave PAW code, using r²SCAN+D3, with spin. That is r²SCAN, a meta-GGA functional, with the D3(BJ) correction for dispersion forces. DFT starts from a learned potential's guess (PET-MAD or PET-OMat) where that lies near the starting structure, and from the starting structure too where the guess goes far. A few collinear magnetic orders are tried wherever a moment survives, and the relaxation keeps the starting symmetry unless such an order lowers it. All this is at 0 K, for perfectly ordered crystals, without zero-point energy, spin–orbit coupling or a Hubbard U. D3 adds an attraction between pairs of atoms, whose strength goes by their elements and their numbers of neighbours. It is used with Becke–Johnson damping and without its three-body term. D4 has one, but its pair terms differ too, since they depend on charges and have other fitted numbers. In the binding between layers, chains or molecules, that difference outweighed the triples in about half of 38 crystals that we compared. For some elements the pairs' strength can change abruptly with the number of neighbours, which put steps of up to 75 meV per atom in the energies of their measured crystals as we scaled the cells. Such steps turned up with Cr, Mn, Fe, Co, Ni, Ge, Mo, Tc, Ru, Pd, In, Sn, W, Re, Tl and Pb, though seldom with some of them."}, "values": {"volume_Å3_per_atom": 9.67, "density_g_per_cm3": 3.77, "formation_energy_eV_per_atom": -0.471, "band_gap_eV": 0.0, "magnetic_order": "none"}, "structure": {"cell": {"a": 4.075}, "sites": [["Y", "1a", 0, 0, 0], ["B", "6f", 0.1988, 0.5, 0.5]], "relaxed_in": "r²SCAN+D3", "starting_structure": "a calculated one from the Materials Project", "before_relaxation": {"space_group": "Pm-3m", "cell": {"a": 4.09}, "sites": [["Y", "1a", 0, 0, 0], ["B", "6f", 0.1989, 0.5, 0.5]]}}, "notes_on_the_results": {"notes": ["Relaxed YB₆: space group Pm-3m, 7 atoms in the primitive cell, 9.67 Å³ per atom, 3.77 g/cm³", "Neighbours: Y has 24 B at 2.99 Å. B has 5 B (1 at 1.62 and 4 at 1.74 Å) and 4 Y at 2.99 Å.", "Formation energy: −0.471 eV per atom, from hcp Y (space group P6_3/mmc, ferromagnetic in r²SCAN+D3, unlike the real metal; the moments lower it by about 40 meV per atom) and α-rhombohedral B (space group R-3m).", "Magnetism: no moments survive from a start with parallel spins.", "Band gap (r²SCAN+D3): none, so it is a metal. The density of states at the Fermi level, averaged over about 0.1 eV, is 0.11 per eV per atom."]}, "run_times": {"this_calculation": ["r²SCAN+D3 single point, 4 runs (7 atoms): from 1 s (500 k-points, light settings) to 3 s (500 k-points, spin-polarised, light settings) on 4 vCPUs (AMD EPYC), summing to 9 s.", "r²SCAN+D3 relaxation (7 atoms, 9×9×9 k-mesh, 4 steps): 4 s on 4 vCPUs (AMD EPYC).", "r²SCAN+D3 single point with band energies (7 atoms, 686 k-points, bands at 140 k-points): 3 s on 4 vCPUs (AMD EPYC).", "s-dftd3, D3 dispersion energies at several volumes (7 atoms): 1 s on 4 vCPUs (AMD EPYC).", "Together these used 68 vCPU-seconds."]}}